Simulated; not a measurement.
{"formula": "Mn2Pd5Si", "space_group": "Pbam", "property": "magnetic ground state among collinear orders", "method": {"name": "r²SCAN", "program": "dft", "known_error": "On metals of V to Ni other than oxides and halides in our tests, it told rightly whether a magnet has a net moment or is an antiferromagnet in 82 of 96, made strong magnets' net moments 14% too large on average, and gave moments to 13 of 22 that have no magnetic order. Its competing phases and elements may have used any of our builds. Put on one zero, their energies agreed within 0.13 meV per atom in nine of ten, but about one magnetic run in fifty ended in another state."}, "notes": ["The moments are spins alone, and a site's is that within a sphere whose radius is about 0.4 of its atom's shortest bond.", "A label such as Pd2 counts that element's sites, in the structure's order.", "Plain r²SCAN's moments in the antiferromagnetic metals that we tested were about right where the measured ones are large, but 1 to 2 μB too high where those are about 2 μB or less. Plain r²SCAN also gives moments, small or large, to many metals that have no magnetic order."], "caution": "Some of these results are doubtful; see the notes after them.", "structure": {"cell": {"a": 5.402, "b": 10.522, "c": 4.079}, "sites": [["Mn", "4g", 0.1691, 0.142, 0], ["Pd", "2b", 0, 0, 0.5], ["Pd", "4g", 0.1783, 0.3982, 0], ["Pd", "4h", 0.0757, 0.7338, 0.5], ["Si", "2d", 0, 0.5, 0.5]], "relaxed_in": "r²SCAN", "starting_structure": "a calculated one from the Alexandria database"}, "values": {"magnetic_order": "antiferromagnetic", "kind_of_order_is_decided_in_this_method": true, "net_moment_μB_per_formula_unit": 0.0, "site_moments_μB": {"Mn": [4.19, -4.19], "Pd2": [0.07, -0.07], "Pd3": [0.17, -0.17]}, "list_of_orders": [{"order": "the ground state's order (spins opposed in all of the Mn–Mn pairs at 3.52 Å, none at 3.54 Å and none at 4.07 Å)", "energy_meV_per_magnetic_atom": -6.4}, {"order": "spins opposed in none of the Mn–Mn pairs at 3.52 Å, half at 3.54 Å and none at 4.07 Å", "energy_meV_per_magnetic_atom": -5.8}, {"order": "spins opposed in all of the Mn–Mn pairs at 3.52 Å, half at 3.54 Å and none at 4.07 Å", "energy_meV_per_magnetic_atom": -4.4}, {"order": "spins opposed in none of the Mn–Mn pairs at 3.52 Å, none at 3.54 Å and all at 4.07 Å", "energy_meV_per_magnetic_atom": -4.3}, {"order": "parallel spins", "energy_meV_per_magnetic_atom": 0}]}, "ground_state": {"method": "r²SCAN", "program": "dft", "energy_above_hull_meV_per_atom": 12}, "notes_on_the_results": {"notes": ["By their coarse meshes of k-points, the list's energies can be several meV off.", "Spins are opposed in all of the Mn–Mn pairs at 3.50 Å and in none at 3.53 Å. The spins form (010) layers 2.3 to 3.0 Å apart, two up and two down.", "This is the lowest state found from 13 collinear starts. The list's distances and energies, per Mn, are from rougher runs with fewer k-points, on the structure relaxed from parallel spins. With the two compared states relaxed and with the full k-points, this state lies 13.7 meV per Mn below parallel spins. The list leaves out further states, from −2.7 up."]}}